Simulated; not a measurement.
{"formula": "YPt2Zn", "space_group": "R-3m", "property": "plasma frequency and Fermi velocity", "method": {"name": "r²SCAN", "program": "The DFT code and BoltzTraP2 26.3.1", "known_error": "In our tests on 28 metals, its plasma frequencies missed the measured ones by 13% in the median and were mostly too high, most of all in the magnets Fe and FeSn, at 1.7 and 2.6 times the measured."}, "notes": ["BoltzTraP2 interpolated the bands from 786 irreducible k-points. The sums over the Fermi surface are at 300 K, without spin–orbit coupling. The plasma frequency is Drude's, unscreened. All electrons are taken to have one mean free path λ, which isn't calculated. Correlations that make electrons heavier are left out."], "values": {"plasma_frequency_eV": 5.31, "rms_fermi_velocity_1e5_m_per_s": 7.8, "resistivity_times_mean_free_path_1e-16_ohm_m2": 14.4, "lowest_plasma_frequency_eV": 3.92, "highest_plasma_frequency_eV": 5.89, "resistivity_times_mean_free_path_along_best_axis_1e-16_ohm_m2": 12.0, "resistivity_times_mean_free_path_along_worst_axis_1e-16_ohm_m2": 24.1}, "structure": {"cell": {"a": 4.363, "c": 13.732}, "sites": [["Y", "3a", 0, 0, 0], ["Pt", "6c", 0, 0, 0.2142], ["Zn", "3b", 0, 0, 0.5]], "relaxed_in": "r²SCAN", "starting_structure": "a calculated one from the Alexandria database"}, "ground_state": {"method": "r²SCAN", "program": "dft", "energy_above_hull_meV_per_atom": 79, "magnetic_order": "none"}, "notes_on_the_results": {"notes": ["The plasma frequency is 5.89 eV in the ab plane and 3.92 along c, with a root mean square of 5.31. On their own k-mesh, these sums have 0.33 states per eV and atom at the Fermi level.", "The resistivity times λ is 12.0 × 10⁻¹⁶ Ω m² in the ab plane and 24.1 along c, with a harmonic mean of 14.4."]}, "run_times": {"this_property": ["r²SCAN single point with band energies, 4 runs (4 atoms, 675 k-points): from 8 s (bands at 146 k-points) to 21 s (bands at 320 k-points) on 4 vCPUs (Intel Xeon), summing to 66 s.", "r²SCAN single point with band energies (4 atoms, 675 k-points, bands at 786 k-points): 10 s on 16 vCPUs (Intel Xeon).", "BoltzTraP2, band interpolation and Boltzmann transport, 3 runs (4 atoms, 3 bands): from 5 s (280 irreducible k-points) to 7 s (786 irreducible k-points) on 4 vCPUs (AMD EPYC), summing to 18 s.", "Together these used 8.3 vCPU-minutes."]}}